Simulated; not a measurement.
{"material": "amorphous Tm₀.₈Y₀.₂O₁.₅ on GaN", "family": "amorphous insulators on GaN and silicon carbide", "design": {"channel": "GaN", "host": "Tm", "guest": "Y", "share": 0.2, "nitrogen": 0}, "what": "one cell of amorphous Tm₀.₈Y₀.₂O₁.₅", "formula": "Tm32Y8O60", "method": "Quenched from the melt with the learned potential PET-MAD, which also gave the vibrations, and relaxed with its cell in r²SCAN (our DFT code). The gap with vibrations is from one snapshot, so its difference from the gap at rest is noisy. A gap is at Γ. It passes over one filled level for every 20 anions, and up to as many empty ones that are spread over fewer than ten atoms. The optical permittivity is from r²SCAN in VASP.", "check_against_measurements": {"summary": "Barriers for holes were compared with 18 photoemission values from three groups, mostly of simple oxides on GaN. A change of insulator within one group's values was 0.63 eV off, against 1.03 eV for predicting no change, but among the metal oxides alone it was hardly better than predicting no change. Barriers for electrons failed the same check (1.6 eV off, no better than no change), and oxynitrides, the interface's own dipole and the other properties are unchecked.", "properties": {"barrier for holes": {"bar": "missed, with an error in a change of 0.63 eV, where 0.5 was allowed and predicting no change gives 1.03", "least_change_taken_as_resolved": "0.65 eV"}}, "failed": {"barrier for electrons": "an error in a change of 1.63 eV, against a bar of 0.50 and 1.60 for predicting no change"}}, "known_limit": "Against 12 measured cases on GaN and SiC, ten of this method's conduction edges were within about 0.8 eV, as often high as low. MgO's was about 3 eV too low, and that of an oxide of Al and Ti 1.5 eV too high. So a change in the barrier for electrons between insulators was no better than predicting none. Where our DFT code holds a lanthanide's 4f shell in the core, it uses pslibrary's PAW files with an added f projector. That projector was set by agreement with VASP, so a repeat in VASP isn't wholly independent.", "caveats": ["The learned potential treated Tm as Lu. DFT has Tm with its 4f shell in the core, so the edges leave out any 4f levels.", "By our own rule, a cell is partly crystallised if its cations' strongest Bragg peak is over half a perfect crystal's. Glassy ones have 0.15 to 0.4 of it, and some lie between.", "The hybrid's gaps of these glasses can miss those of real films by about 2 eV either way. Silica's is 9.9 eV against a measured 8.9 (Afanas'ev and Stesmans, 2000), and MgO's barriers on GaN are 2.3 eV for holes and 0.1 for electrons, against a measured 1.2 and 2.8 (Supardan and colleagues, 2019)."], "quench_ps": 13.8, "partly_crystallised": false, "density_g_cm3": 8.402, "optical_permittivity_zz": 3.883, "gap_ev": {"r2scan": 4.396, "hse06": 5.38, "dielectric_dependent_pbe0": 6.182, "dielectric_dependent_pbe0_with_vibrations": 5.959}, "cations": {"Tm": {"anions_around": 6.219, "median_bond_angstrom": 2.237}, "Y": {"anions_around": 6.5, "median_bond_angstrom": 2.323}}, "largest_force_left_ev_angstrom": 0.016, "structure_from_learned_potential": {"lattice_angstrom": [[11.15, 0.0, 0.0], [0.0, 11.15, 0.0], [0.0, 0.0, 11.15]], "sites_fractional": [["O", 0.2585, 0.1719, 0.9741], ["Tm", 0.8741, 0.058, 0.1291], ["Tm", 0.3512, 0.3314, 0.0261], ["Tm", 0.7275, 0.8034, 0.0806], ["O", 0.5113, 0.3135, 0.6556], ["O", 0.041, 0.1908, 0.54], ["O", 0.7626, 0.6352, 0.1691], ["Tm", 0.7567, 0.2689, 0.3157], ["Tm", 0.1061, 0.0075, 0.6176], ["Y", 0.6225, 0.6549, 0.3411], ["O", 0.8158, 0.8957, 0.2239], ["O", 0.5121, 0.5256, 0.4539], ["Tm", 0.9788, 0.8301, 0.844], ["Tm", 0.8637, 0.3279, 0.9805], ["O", 0.0337, 0.5217, 0.6014], ["O", 0.6951, 0.1043, 0.2337], ["O", 0.6025, 0.6767, 0.9661], ["O", 0.7625, 0.4943, 0.3947], ["Tm", 0.6451, 0.5091, 0.0742], ["O", 0.3836, 0.0024, 0.0759], ["Tm", 0.3775, 0.0481, 0.8691], ["Tm", 0.7132, 0.6364, 0.7886], ["O", 0.04, 0.9686, 0.2101], ["O", 0.5589, 0.275, 0.401], ["O", 0.4447, 0.2569, 0.1793], ["Y", 0.4232, 0.4162, 0.3155], ["O", 0.3438, 0.7887, 0.2445], ["Y", 0.1267, 0.6986, 0.5469], ["O", 0.5335, 0.6543, 0.7172], ["Tm", 0.5089, 0.8585, 0.672], ["O", 0.6868, 0.8696, 0.7394], ["O", 0.768, 0.2601, 0.5152], ["Tm", 0.603, 0.3153, 0.826], ["O", 0.2012, 0.3357, 0.6854], ["O", 0.8562, 0.9075, 0.9693], ["O", 0.7653, 0.3792, 0.1576], ["O", 0.4869, 0.4379, 0.9407], ["Tm", 0.2374, 0.7766, 0.816], ["O", 0.9885, 0.643, 0.402], ["O", 0.5889, 0.8113, 0.2151], ["O", 0.7502, 0.1652, 0.9943], ["Y", 0.1293, 0.3852, 0.4902], ["Tm", 0.4364, 0.6049, 0.8759], ["O", 0.2249, 0.0951, 0.7449], ["Y", 0.4424, 0.8171, 0.0791], ["O", 0.5159, 0.544, 0.2078], ["Tm", 0.3482, 0.8768, 0.4197], ["O", 0.7077, 0.1732, 0.7384], ["O", 0.9296, 0.1873, 0.2647], ["Tm", 0.6057, 0.146, 0.5657], ["O", 0.8687, 0.719, 0.7014], ["O", 0.9873, 0.4453, 0.0777], ["Tm", 0.1178, 0.4888, 0.7675], ["O", 0.5081, 0.7737, 0.4814], ["O", 0.0514, 0.6707, 0.1745], ["O", 0.4667, 0.0532, 0.677], ["O", 0.7084, 0.0039, 0.512], ["O", 0.9221, 0.0185, 0.7238], ["O", 0.2549, 0.5618, 0.4538], ["Tm", 0.6381, 0.4094, 0.5299], ["O", 0.1635, 0.8027, 0.3909], ["O", 0.3044, 0.296, 0.4391], ["O", 0.9778, 0.942, 0.472], ["O", 0.1945, 0.1576, 0.2376], ["O", 0.3139, 0.7953, 0.6049], ["Tm", 0.6601, 0.9429, 0.3393], ["Tm", 0.134, 0.5686, 0.031], ["Tm", 0.8845, 0.2092, 0.6575], ["Tm", 0.1243, 0.2271, 0.8542], ["O", 0.1424, 0.9074, 0.9247], ["Tm", 0.8261, 0.8834, 0.5922], ["Y", 0.3322, 0.2105, 0.6178], ["O", 0.2505, 0.4471, 0.1711], ["Tm", 0.0608, 0.0892, 0.3659], ["O", 0.7747, 0.7596, 0.4472], ["Tm", 0.0859, 0.307, 0.1737], ["O", 0.1881, 0.4028, 0.9296], ["O", 0.41, 0.8547, 0.8452], ["Tm", 0.8588, 0.5946, 0.5363], ["Y", 0.2186, 0.65, 0.2766], ["O", 0.4948, 0.1928, 0.9219], ["Tm", 0.7343, 0.0162, 0.8593], ["O", 0.7314, 0.4509, 0.9029], ["O", 0.2437, 0.0475, 0.4725], ["O", 0.6126, 0.9495, 1.0], ["O", 0.2836, 0.5935, 0.7397], ["O", 0.9592, 0.3181, 0.8017], ["O", 0.0296, 0.3992, 0.3274], ["Tm", 0.9078, 0.5296, 0.2433], ["O", 0.015, 0.1804, 0.0248], ["O", 0.3047, 0.6776, 0.9943], ["O", 0.7358, 0.5047, 0.6575], ["Tm", 0.9697, 0.8166, 0.3141], ["Tm", 0.3648, 0.1519, 0.3251], ["Tm", 0.4038, 0.6223, 0.5742], ["O", 0.4813, 0.0156, 0.3789], ["Y", 0.1786, 0.0224, 0.0826], ["O", 0.0952, 0.8318, 0.6895], ["O", 0.07, 0.6545, 0.8728], ["Tm", 0.568, 0.117, 0.0864]]}, "structure_after_r2scan": {"lattice_angstrom": [[11.153, -0.29, 0.202], [-0.29, 11.245, -0.064], [0.202, -0.064, 11.163]], "sites_fractional": [["O", 0.2614, 0.1802, 0.9796], ["Tm", 0.8782, 0.0538, 0.1355], ["Tm", 0.3704, 0.3253, 0.0432], ["Tm", 0.7361, 0.7975, 0.0827], ["O", 0.4796, 0.3684, 0.6995], ["O", 0.0378, 0.1907, 0.5354], ["O", 0.7709, 0.6348, 0.1775], ["Tm", 0.8011, 0.279, 0.3246], ["Tm", 0.11, 0.0134, 0.6216], ["Y", 0.6286, 0.647, 0.3334], ["O", 0.8117, 0.8971, 0.2337], ["O", 0.5075, 0.5227, 0.4516], ["Tm", 0.9906, 0.8168, 0.852], ["Tm", 0.869, 0.315, 0.991], ["O", 0.017, 0.5189, 0.5997], ["O", 0.7059, 0.1132, 0.2554], ["O", 0.6518, 0.6704, 0.9616], ["O", 0.7553, 0.4846, 0.3993], ["Tm", 0.6547, 0.508, 0.067], ["O", 0.3833, 0.996, 0.0632], ["Tm", 0.3783, 0.0609, 0.8686], ["Tm", 0.6851, 0.6691, 0.7754], ["O", 0.0447, 0.9605, 0.2148], ["O", 0.505, 0.2414, 0.4772], ["O", 0.4548, 0.2708, 0.2003], ["Y", 0.3915, 0.4405, 0.3128], ["O", 0.3282, 0.7812, 0.2222], ["Y", 0.1254, 0.6985, 0.5584], ["O", 0.5002, 0.6631, 0.7177], ["Tm", 0.507, 0.8774, 0.6606], ["O", 0.6795, 0.8651, 0.7453], ["O", 0.7644, 0.2639, 0.5223], ["Tm", 0.6047, 0.3173, 0.8353], ["O", 0.1914, 0.348, 0.6774], ["O", 0.8661, 0.9094, 0.9693], ["O", 0.7843, 0.3808, 0.1626], ["O", 0.4967, 0.4407, 0.9491], ["Tm", 0.258, 0.7767, 0.8073], ["O", 0.9936, 0.6394, 0.3949], ["O", 0.5863, 0.7963, 0.2082], ["O", 0.7594, 0.1487, 0.0109], ["Y", 0.1172, 0.384, 0.4901], ["Tm", 0.3882, 0.5251, 0.824], ["O", 0.2262, 0.113, 0.7432], ["Y", 0.4459, 0.8126, 0.0602], ["O", 0.5238, 0.5358, 0.2058], ["Tm", 0.3468, 0.8774, 0.3964], ["O", 0.7095, 0.1723, 0.7488], ["O", 0.9484, 0.1776, 0.267], ["Tm", 0.6177, 0.137, 0.5797], ["O", 0.8692, 0.7275, 0.6946], ["O", 0.0096, 0.4345, 0.0687], ["Tm", 0.0875, 0.4856, 0.7656], ["O", 0.5068, 0.7805, 0.4549], ["O", 0.0502, 0.6654, 0.1592], ["O", 0.4665, 0.0724, 0.6849], ["O", 0.6651, 0.9706, 0.5273], ["O", 0.9171, 0.0282, 0.717], ["O", 0.253, 0.5633, 0.4408], ["Tm", 0.62, 0.4084, 0.5352], ["O", 0.162, 0.8066, 0.4007], ["O", 0.2856, 0.3095, 0.4357], ["O", 0.9761, 0.9417, 0.4758], ["O", 0.2065, 0.1606, 0.2359], ["O", 0.3226, 0.8103, 0.5979], ["Tm", 0.6463, 0.9347, 0.3363], ["Tm", 0.1541, 0.5681, 0.025], ["Tm", 0.8892, 0.2134, 0.6637], ["Tm", 0.1372, 0.2381, 0.859], ["O", 0.1567, 0.9002, 0.924], ["Tm", 0.8217, 0.8846, 0.5948], ["Y", 0.3412, 0.2396, 0.6152], ["O", 0.2488, 0.4489, 0.1706], ["Tm", 0.074, 0.0824, 0.3664], ["O", 0.7837, 0.7546, 0.4484], ["Tm", 0.0903, 0.3006, 0.1768], ["O", 0.2265, 0.4189, 0.9075], ["O", 0.4175, 0.88, 0.8367], ["Tm", 0.8523, 0.5921, 0.5336], ["Y", 0.1909, 0.6565, 0.283], ["O", 0.5048, 0.1948, 0.9486], ["Tm", 0.7417, 0.0124, 0.8699], ["O", 0.7411, 0.4185, 0.9153], ["O", 0.2488, 0.0478, 0.467], ["O", 0.6201, 0.9424, 0.0155], ["O", 0.2496, 0.6006, 0.7011], ["O", 0.9689, 0.3177, 0.8078], ["O", 0.0057, 0.3911, 0.3282], ["Tm", 0.9141, 0.5288, 0.2301], ["O", 0.0214, 0.1782, 0.0277], ["O", 0.3244, 0.6626, 0.9514], ["O", 0.7132, 0.5163, 0.6585], ["Tm", 0.9561, 0.8161, 0.3247], ["Tm", 0.3714, 0.1611, 0.3401], ["Tm", 0.4003, 0.6376, 0.5567], ["O", 0.4737, 0.0093, 0.3104], ["Y", 0.1858, 0.0173, 0.0833], ["O", 0.1026, 0.8388, 0.6936], ["O", 0.0709, 0.6482, 0.8756], ["Tm", 0.5683, 0.1056, 0.1088]]}, "run_times": ["r²SCAN and HSE06 on the channel's crystal in our DFT code (4 atoms): 11 s on 16 vCPUs (Intel Xeon).", "melt, quench and vibrations of the glass with PET-MAD, 6 runs (100 atoms): 1,908 to 2,593 s each on 4 vCPUs (AMD EPYC).", "r²SCAN relaxation of the glass in our DFT code, 6 runs (100 atoms): 196 to 420 s each on 16 vCPUs (AMD EPYC).", "levels of the glass in our DFT code, once with HSE06 and twice with dielectric-dependent PBE0, 6 runs (100 atoms): 284 to 430 s each on 16 vCPUs (AMD EPYC, Intel Xeon).", "melt and quench of the insulator on the channel with PET-MAD, 10 runs (277 atoms): 688 to 2,051 s each on 16 vCPUs (AMD EPYC, Intel Xeon).", "r²SCAN relaxation of the stack in our DFT code, 10 runs (367 atoms): 406 to 1,724 s each on 16 vCPUs (AMD EPYC, Intel Xeon)."]}